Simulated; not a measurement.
{"formula": "BaCaSbF7", "space_group": "P2_1/c", "property": "relaxed structure and formation energy", "method": {"name": "r²SCAN", "program": "dft", "known_error": "On oxides and halides in our tests, it missed measured formation enthalpies by 0.07 eV per atom and volumes by 1% on average. Its competing phases and elements may have used any of our builds. Put on one zero, their energies agreed within 0.13 meV per atom in nine of ten, but about one magnetic run in fifty ended in another state."}, "notes": ["DFT took every step of the relaxation. No distortion of lower symmetry was looked for, except any that an order of spins or orbitals brings, so the crystal may be unstable against one.", "The values with spin–orbit coupling rest on a further run, with no atom moved. All the others leave it out.", "The hull is built from a list of measured and predicted phases of these elements, in the same method. Most of those were relaxed by a learned potential and then loosely by DFT, which in a few left the potential's cell as it was.", "A label such as F1 counts that element's sites, in the structure's order.", "The formation energy is relative to bcc Ba, fcc Ca, rhombohedral Sb and F₂ molecules.", "The gap of a halide in r²SCAN is typically 25 to 35% too narrow, by our tests."], "caution": "Some of these results are doubtful; see the notes after them.", "structure": {"cell": {"a": 6.312, "b": 10.397, "c": 9.857, "beta": 89.51}, "sites": [["Ba", "4e", 0.2347, 0.1543, 0.0081], ["Ca", "4e", 0.1682, 0.5673, 0.8583], ["Sb", "4e", 0.3039, 0.6196, 0.2177], ["F", "4e", -0.0451, 0.2322, 0.2027], ["F", "4e", 0.0216, 0.5323, 0.6527], ["F", "4e", 0.0702, 0.1174, 0.4768], ["F", "4e", 0.4121, 0.6507, 0.0075], ["F", "4e", 0.3728, 0.0893, 0.2668], ["F", "4e", 0.4173, 0.7026, 0.7299], ["F", "4e", 0.359, 0.5919, 0.4217]], "relaxed_in": "r²SCAN", "before_relaxation": {"source": "a calculated one from the Materials Project", "space_group": "P2_1/c", "cell": {"a": 6.051, "b": 10.707, "c": 10.14, "beta": 93.57}, "sites": [["Ba", "4e", 0.2317, 0.1754, 0.0032], ["Ca", "4e", 0.1867, 0.5944, 0.8213], ["Sb", "4e", 0.2858, 0.601, 0.1981], ["F", "4e", 0.0195, 0.2404, 0.2611], ["F", "4e", 0.0224, 0.5072, 0.6401], ["F", "4e", 0.1449, 0.0777, 0.5807], ["F", "4e", 0.2535, 0.7118, 0.0143], ["F", "4e", 0.4158, 0.0688, 0.3811], ["F", "4e", 0.4566, 0.737, 0.7668], ["F", "4e", 0.4736, 0.5142, 0.3624]]}}, "values": {"formation_energy_eV_per_atom": -3.489, "energy_above_hull_meV_per_atom": 77, "cohesive_energy_eV_per_atom": 4.77, "band_gap_eV": 4.74, "gap_is_direct": true, "least_direct_gap_eV": 4.74, "density_g_per_cm3": 4.44, "volume_Å3_per_atom": 16.17, "magnetic_order": "none", "formation_energy_with_spin_orbit_eV_per_atom": -3.484, "band_gap_with_spin_orbit_eV": 4.72, "least_direct_gap_with_spin_orbit_eV": 4.72, "dimensions_of_bonding": 3, "is_polar": false, "nearest_neighbours_Å": {"Sb–F": 1.99, "Ca–F": 2.26, "Ba–F": 2.6}, "neighbours": {"Ba": "9 F at 2.60 to 3.24 Å [3 more F at 3.67 to 3.72 Å]", "Ca": "7 F at 2.26 to 2.45 Å", "Sb": "5 F at 1.99 to 2.20 Å", "F1, F4 and F5": "1 Sb at 2.07 to 2.20 Å, 1 Ca at 2.26 to 2.31 Å and 1 Ba at 2.72 to 3.02 Å", "F2": "1 Ca at 2.26 Å and 2 Ba at 2.60 and 2.75 Å", "F3": "2 Ca at 2.27 and 2.33 Å (110° apart) and 1 Ba at 2.61 Å", "F6": "1 Sb at 1.99 Å, 1 Ca at 2.45 Å and 1 Ba at 3.24 Å", "F7": "1 Sb at 2.06 Å and 2 Ba at 2.74 and 2.81 Å"}, "shortest_distances_of_other_pairs_Å": {"Ca–Sb": 3.64, "Ca–Ca": 3.76}, "lowest_mixture_of_other_formulas": [{"formula": "BaSbF5", "space_group": "Pbcm", "share_of_atoms": 0.7, "formation_energy_eV_per_atom": -3.275, "structure_is_from": "the Materials Project"}, {"formula": "CaF2", "space_group": "Fm-3m", "share_of_atoms": 0.3, "formation_energy_eV_per_atom": -4.245, "structure_is_from": "the Materials Project"}], "energy_above_that_mixture_meV_per_atom": 77, "lower_form_from_a_second_start": {"space_group": "P2_1/c", "cell": {"a": 5.863, "b": 11.423, "c": 9.49, "beta": 83.92}, "sites": [["Ba", "4e", 0.2456, 0.145, -0.0346], ["Ca", "4e", 0.204, 0.539, 0.8285], ["Sb", "4e", 0.289, 0.6695, 0.223], ["F", "4e", 0.0034, 0.2847, 0.1964], ["F", "4e", -0.0002, 0.4896, 0.6522], ["F", "4e", -0.1058, 0.0791, 0.4328], ["F", "4e", 0.2784, 0.7895, 0.068], ["F", "4e", 0.3988, 0.1281, 0.4047], ["F", "4e", 0.4834, 0.6887, 0.7959], ["F", "4e", 0.5366, 0.5236, 0.3516]]}}, "notes_on_the_results": {"notes": ["The crystal's relaxation moved far from the starting structure.", "Through its 9 F, Ba shares edges with 2 Ba, 2 Ca and 2 Sb, and corners with 4 Ca and 2 Sb. Through its 7 F, Ca shares edges with 2 Ba, 1 Ca and 1 Sb, and corners with 4 Ba and 2 Sb. Through its 5 F, Sb shares edges with 2 Ba and 1 Ca, and corners with 2 Ba and 2 Ca.", "Started from a learned potential's guess instead, DFT relaxes the crystal into another form, with space group P2_1/c and 15.80 Å³ per atom, which is 6 meV per atom lower.", "Neighbours in that form: Ba has 10 F at 2.61 to 3.21 Å [1 more F at 3.47 Å]. Ca has 7 F at 2.23 to 2.39 Å [1 more F at 3.15 Å]. Sb has 7 F (5 at 2.02 to 2.23 and 2 at 2.60 to 2.67 Å). F1 has 1 Sb at 2.23 Å, 1 Ca at 2.38 Å and 2 Ba at 2.95 and 3.15 Å. F2 and F7 have 1 Ca at 2.23 to 2.28 Å, 2 Ba at 2.61 to 2.72 Å and 1 Sb at 2.60 to 2.67 Å. F3 has 1 Sb at 2.18 Å and 2 Ca at 2.32 and 2.39 Å. F4 has 1 Sb at 2.02 Å and 2 Ba at 2.87 and 3.21 Å. F5 and F6 have 1 Sb at 2.14 Å, 1 Ca at 2.37 to 2.38 Å and 1 Ba at 2.78 to 2.84 Å. The shortest Ca–Sb distance is 3.50 Å, Ba–Sb 3.76 Å and Ca–Ca 3.93 Å.", "The other values and the later notes are of the crystal, and not of that form.", "Another structure of this formula, one from the Materials Project in space group P2_1/c too but with its atoms arranged differently, lies 6 meV per atom below the crystal. That structure has a formation energy of −3.495 eV per atom and 15.8 Å³ per atom, and is listed with 40 atoms in its primitive cell. On its own mesh of k-points, that structure's gap is 5.0 eV in r²SCAN.", "No moments survive from a start with parallel spins.", "The band gap is direct, at Γ. The valence bands are as high at a point near k = (0.37, 0.06, 0.06), to within 0.01 eV. Here k is in the reciprocal axes of the conventional cell."]}, "run_times": {"relaxation_and_ground_state": ["The learned potential PET-MAD, first guess at the structure, which DFT may not use (40 atoms): 25 s on 4 vCPUs (AMD EPYC).", "r²SCAN single point, 4 runs (40 atoms): from 10 s (16 k-points, spin-polarised) to 47 s (60 k-points) on 16 vCPUs, summing to 1.9 min.", "r²SCAN single point (40 atoms, 8 k-points): 31 s on 4 vCPUs (Intel Xeon).", "r²SCAN relaxation, 3 runs (40 atoms): from 35 s (20 k-points, 8 steps) to 58 s (12 k-points, 18 steps) on 16 vCPUs (Intel Xeon), summing to 2.2 min.", "r²SCAN single point with band energies, 2 runs (40 atoms, 16 k-points): 29 s (bands at 24 k-points) and 71 s (bands at 68 k-points) on 16 vCPUs (Intel Xeon).", "r²SCAN+SOC single point with band energies (40 atoms, 8 k-points, bands at 15 k-points): 67 s on 16 vCPUs (Intel Xeon).", "Together these used 1.9 vCPU-hours."]}}